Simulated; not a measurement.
{"material": "amorphous Si₈₈Al₁₂ oxynitride with 74% N", "family": "silicate glasses and oxynitrides", "design": {"base": "Si", "second": "Al", "second_percent": 12, "third": null, "third_percent": 0, "fourth": null, "fourth_percent": 0, "nitrogen": 74}, "nominal_atomic_percent": {"Al": 4.97, "N": 43.37, "O": 15.24, "Si": 36.42}, "method": "The learned potential PET-MAD-S 1.6 cooled 6 melts of about 99 atoms (starting temperature 3600 to 3900 K) at 78 to 87 K/ps, with its pressure corrected to DFT's, to 45% of their starting temperature, and then to 300 K in a few ps. r²SCAN+rVV10 then relaxed each glass's atoms and volume at 0 K. Springs kept the hot anions from pairing. So fast a quench leaves more disorder than a real glass has, and the composition may really crystallise or unmix. VASP then calculated the cells in r²SCAN+rVV10 at one k-point, without spin. A cell counts as relaxed if no force is over 0.15 eV/Å. A learned potential proposes how the ions follow a strain or a field, and directions in which it slides are pinned. That can leave one cell's modulus a fifth too high. The moduli are Voigt's averages, an upper bound. Neighbours are counted within 1.32 times the cation's usual distance to its three nearest anions, and their means are over the cations. The mean bond length averages each kind of bond's median. The formation energy is from the elements' crystals and molecules, whose runs had their own cutoff and k-meshes, with no correction. The electrons' responses are plain r²SCAN's. The spectrum is of independent electrons on a finer mesh, with the empty bands raised by HSE06's shift. Tauc's line is fitted where α is 30,000 to 200,000 per cm, and no gap is given where it ends well below the cells' lowest transitions. The index is at 633 nm, from ε∞ in a finite field, with that spectrum's dispersion.", "check_against_measurements": {"summary": "Against measurements on dense films and bulk glasses of oxides and oxynitrides, this method's mean error, and its root-mean-square error in a change, were: density 1% low and 5% (45 cases); Young's modulus 18% low and 21% (29 cases); index 1% high and 3% (34 cases); dielectric constant κ 3% low and 37% (76 cases); Tauc gap 13% low and 23% (31 cases, and 1 with no value). Over amorphous materials of all sorts, they were 1% high and 2% for 50 bond lengths, and 1% high and 13% for 53 coordination numbers. No formation energy or thermal conductivity was compared.", "properties": {"density": {"bar": "met", "least_change_taken_as_resolved": "12%"}, "Young's modulus": {"bar": "missed, with an error in a change of 21% (23% among films), against a bar of 11% and 64% for predicting no change", "least_change_taken_as_resolved": "26%"}, "refractive index": {"bar": "missed, with an error in a change of 4.1% among films, against a bar of 3.5% and 19% for predicting no change", "least_change_taken_as_resolved": "7%"}, "dielectric constant κ": {"bar": "missed, with an error in a change of 37% (45% among films), against a bar of 15% and 90% for predicting no change", "least_change_taken_as_resolved": "45%"}, "Tauc gap": {"bar": "missed, with an error in a change of 23%, against a bar of 9% and 39% for predicting no change", "least_change_taken_as_resolved": "26%"}, "mean bond length": {"bar": "missed, with an error in a change of 2.7% among films, against a bar of 2% and 22% for predicting no change", "least_change_taken_as_resolved": "4%"}, "mean coordination number": {"bar": "missed, with an error in a change of 13% (15% among films), against a bar of 10% and 69% for predicting no change", "least_change_taken_as_resolved": "17%"}}}, "density_g_per_cm3": {"mean": 2.941, "standard_error": 0.013, "cells": 6}, "youngs_modulus_gpa": {"mean": 205.309, "standard_error": 4.129, "cells": 6}, "refractive_index": {"mean": 1.908, "standard_error": 0.008, "cells": 4}, "static_dielectric_constant": {"mean": 7.941, "standard_error": 0.315, "cells": 4}, "tauc_gap_ev": {"mean": 4.939, "standard_error": 0.146, "cells": 4}, "mean_coordination": {"mean": 4.045, "standard_error": 0.018, "cells": 6}, "mean_bond_length_angstrom": {"mean": 1.738, "standard_error": 0.004, "cells": 6}, "formation_energy_ev_per_atom": {"mean": -1.526, "standard_error": 0.005, "cells": 6}, "reuss_lower_bound_on_youngs_modulus_gpa": 193.819, "neighbours": {"Al": {"N": {"number": 3.3, "median_distance_angstrom": 1.904}, "O": {"number": 0.9, "median_distance_angstrom": 1.808}}, "N": {"Al": {"number": 0.384, "median_distance_angstrom": 1.904}, "Si": {"number": 2.729, "median_distance_angstrom": 1.736}}, "O": {"Al": {"number": 0.3, "median_distance_angstrom": 1.808}, "Si": {"number": 1.833, "median_distance_angstrom": 1.633}}, "Si": {"N": {"number": 3.259, "median_distance_angstrom": 1.736}, "O": {"number": 0.764, "median_distance_angstrom": 1.633}}}, "spectrum": {"note": "Near and below the gap it includes the defect states that so fast a quench leaves.", "photon_energy_ev": [3.9, 4.4, 4.9, 5.4, 5.9, 6.4, 6.9, 7.4, 7.9], "epsilon_2": [0.001, 0.016, 0.065, 0.144, 0.368, 0.664, 1.193, 1.707, 2.341]}, "notes_on_the_results": {"remarks": ["HSE06's highest filled and lowest empty levels at Γ, which may be a defect's, lie 3.89, 4.12, 4.42, 4.75 eV apart in the cells. It puts the six levels on each side of the gap 0.93 eV further apart, on average, than r²SCAN does.", "Tauc's line is fitted to the cells' mean r²SCAN spectrum of independent electrons, raised by that much, where α is 30,000 to 200,000 cm⁻¹. α first reaches 10,000 cm⁻¹ at 5.05 eV and 100,000 cm⁻¹ at 6.45 eV.", "The cells' own indices are 1.915, 1.893, 1.926, 1.897, and those cells' mean density is 2.927 g/cm³."]}, "run_times": ["melt and quench on the learned potential PET-MAD-S 1.6 (with VASP's single points, to correct its pressure), 6 runs (99 atoms): 2,398 to 2,985 s each on 4 vCPUs (Intel Xeon).", "r²SCAN+rVV10 relaxation in VASP, 6 runs (99 atoms): 193 to 368 s each on 16 vCPUs (AMD EPYC, Intel Xeon).", "r²SCAN response to a field in VASP, 4 runs (99 atoms): 392 to 1,168 s each on 16 vCPUs (AMD EPYC, Intel Xeon).", "r²SCAN+rVV10 force constants in VASP, 4 runs (99 atoms): 340 to 812 s each on 16 vCPUs (AMD EPYC, Intel Xeon).", "r²SCAN+rVV10 elastic constants in VASP, 6 runs (99 atoms): 433 to 1,056 s each on 16 vCPUs (AMD EPYC, Intel Xeon).", "HSE06 levels in VASP, 4 runs (99 atoms): 129 to 146 s each on 16 vCPUs (AMD EPYC).", "r²SCAN optical spectrum in VASP, 4 runs (99 atoms): 370 to 537 s each on 16 vCPUs (AMD EPYC, Intel Xeon)."]}